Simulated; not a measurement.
{"formula": "BaSrLa2Se4", "space_group": "P2/m", "property": "plasma frequency and Fermi velocity", "method": {"name": "r²SCAN+rVV10", "program": "The DFT code and BoltzTraP2 26.3.1", "known_error": "In our tests on 28 metals, its plasma frequencies missed the measured ones by 13% in the median and were mostly too high, most of all in the magnets Fe and FeSn, at 1.7 and 2.6 times the measured."}, "notes": ["BoltzTraP2 interpolated the bands from 13982 irreducible k-points. The sums over the Fermi surface are at 300 K, without spin–orbit coupling. The plasma frequency is Drude's, unscreened. All electrons are taken to have one mean free path λ, which isn't calculated. Correlations that make electrons heavier are left out."], "values": {"plasma_frequency_eV": 3.69, "rms_fermi_velocity_1e5_m_per_s": 5.92, "resistivity_times_mean_free_path_1e-16_ohm_m2": 22.2, "lowest_plasma_frequency_eV": 3.5, "highest_plasma_frequency_eV": 3.79, "resistivity_times_mean_free_path_along_best_axis_1e-16_ohm_m2": 21.2, "resistivity_times_mean_free_path_along_worst_axis_1e-16_ohm_m2": 23.9}, "structure": {"cell": {"a": 7.596, "b": 4.374, "c": 7.709, "beta": 109.11}, "sites": [["Ba", "1a", 0, 0, 0], ["Sr", "1e", 0.5, 0.5, 0], ["La", "1f", 0, 0.5, 0.5], ["La", "1g", 0.5, 0, 0.5], ["Se", "2m", 0.2535, 0, 0.7405], ["Se", "2n", 0.2621, 0.5, 0.2652]], "relaxed_in": "r²SCAN+rVV10", "starting_structure": "a calculated one from the Alexandria database"}, "ground_state": {"method": "r²SCAN+rVV10", "program": "dft", "energy_above_hull_meV_per_atom": 46, "magnetic_order": "none"}, "notes_on_the_results": {"notes": ["The plasma frequency is 3.79 eV along b, 3.79 along a and 3.50 normal to the ab plane, with a root mean square of 3.69. On their own k-mesh, these sums have 0.45 states per eV and atom at the Fermi level.", "The resistivity times λ is 21.2 × 10⁻¹⁶ Ω m² at 4° from a, 21.7 along b and 23.9 at 4° from the normal to the ab plane, with a harmonic mean of 22.2."]}, "run_times": {"this_property": ["r²SCAN+rVV10 single point with band energies, 18 runs (8 atoms, 200 k-points): from 13 s (bands at 320 k-points) to 74 s (bands at 2,330 k-points) on 16 vCPUs (AMD EPYC), summing to 11 min.", "BoltzTraP2, band interpolation and Boltzmann transport, 4 runs (8 atoms, 4 bands): from 3 s (100 irreducible k-points) to 14 s (1,744 irreducible k-points) on 4 vCPUs (AMD EPYC), summing to 24 s.", "BoltzTraP2, band interpolation and Boltzmann transport, 2 runs (8 atoms, 4 bands): 76 s (4,992 irreducible k-points) and 6.4 min (13,982 irreducible k-points) on 32 vCPUs.", "Together these used 7.0 vCPU-hours."]}}